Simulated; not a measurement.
{"subject": "A step of wet etching: the Si–O bond of Si(OH)F₂–OH, attacked in water by H₃PO₄ with H₃O⁺, with 3 further water molecules", "context": "The molecule can be a dissolved product of etching. The etchant is met in hot phosphoric acid. Clusters and etchants are crossed systematically, so this needn't be a workable etch, and one step's rate isn't a film's etch rate.", "cluster_smiles": "O[Si:1](F)(F)[OH:2]", "etchant_smiles": "[OH:3]P(O)(O)=O.[OH3+]", "numbered_atoms": "1 is the centre, 2 leaves it, and 3 or an atom like it attacks. Protons on N, O, S and halogens are free to move, so the names are of the starting forms.", "total_charge": 1, "method": {"search": "A learned potential (OrbMol-v2), with a correction for the solvent that we fitted to DFT, searched at random for the complexes, intermediates and saddles, with protons passing directly or by way of the other molecules. It kept only paths on which the named etchant breaks the named bond, though a water may bind the centre too, and which leave the cluster's other bonds whole. So an attack by another of the molecules, on another bond or on a capping group may be faster. Most of that search ran on a quicker network that we taught to copy the potential, which then refined the lowest. All structures are closed shells, so no path by way of radicals, or of the solid's own electrons and holes, was searched.", "structures_and_vibrations": "B3LYP-D4 in PySCF, in a C-PCM continuum of water with SMD's radii (but at least 2 Å for metals), then converged the lowest candidates, followed each saddle downhill to both its ends by relaxations in short steps, and gave the vibrations, by differences of its forces. Its basis is def2-SVP on H to F, and def2-TZVP on heavier atoms without the main groups' f functions, with diffuse functions on N, chalcogens and halogens. Every structure, vibration and energy here is from DFT or beyond. ", "energies": "Final energies are single points by PySCF, in the def2-TZVPD basis with density fitting, in SMD's continuum of water at 25 °C, with SMD18's radii for Br and I and at least 2 Å for each metal. Elements past Kr have def2's scalar-relativistic core potentials, and there is no other relativity, no spin–orbit coupling and no counterpoise correction. The second continuum is C-PCM, with 1.2 times the van der Waals radii (1.32 Å for H, and at least 2.4 Å for metals) and no surface tensions. The values in a vacuum are on the same structures. There most ions with two or more negative charges don't bind their last electrons, which only the basis holds in. CCSD(T) is a composite estimate of its basis limit in a vacuum, with ωB97M-V's solvation energy added: Hartree–Fock in quadruple zeta, MP2's correlation extrapolated from triple and quadruple zeta (both by PySCF), and Psi4's DLPNO-CCSD(T) less its local MP2 in triple zeta, with its normal cut-offs, but for a tight one on pairs and looser ones on triples. The bases are jun-cc-pV(n+d)Z for H, B to F and Al to Cl, cc-pwCVnZ for the d block, and aug-cc-pwCVnZ less its highest diffuse shell for the heavier p block, with core potentials from Cu on. The d block's outer cores and the heavier p block's d shells are correlated, and other cores are frozen. On 14 small reactions of ours, the local approximation was 0.014 eV (0.6% of their mean size) from canonical CCSD(T) on average, and at most 0.04 eV (3%), and bound every complex a little too weakly.", "charges_and_bond_orders": "Charges, Wiberg's bond orders (both in intrinsic atomic orbitals) and frontier levels are ωB97M-V's in SMD. Atoms are numbered by their lines in that point's own structure, and angles are in degrees.", "free_energies": "A free energy adds to each method's energy the zero-point and thermal terms of a rigid rotor and harmonic oscillator, with Grimme's free-rotor entropy for soft modes, at 1 mol/L. Each state is the lowest arrangement that was found for it, with no symmetry number or entropy of conformers, so values are for one bond. Changes of conformer and of hydrogen bonds, the moves of protons away from an intermediate's centre or within the reactants' and products' complexes, and a metal's uptake of water are all taken to be fast.", "barriers_and_rates": "The barrier is the largest rise in free energy along the path, from the separate reactants, their complex, or any intermediate that is reached before that rise's top. B3LYP-D4, with estimated thermal terms, judges which minima off the path are so reached. But where such a minimum seemed deep enough to raise the barrier, and its way in lay within about 30 kJ/mol of that top, ωB97M-V at 25 °C settles it for all methods. Every method's barrier is along the path that is lowest by ωB97M-V, which needn't be its own lowest. Rates are Eyring's, with no tunnelling or recrossing. The continuum is that of pure water at 25 °C at every temperature, which is a rough stand-in for a hot or concentrated bath, and its own entropy is counted in the energy. Bringing molecules together costs a gas's entropy here, so a barrier from the separate reactants probably grows too fast with temperature, by roughly 15 kJ/mol in 100 K, and these rates give no reliable activation energy."}, "known_errors": "These calculations missed their check against measurements, in every method. On 31 measured rates of molecules in water, ωB97M-V's barriers are 13 kJ/mol (17%) off on average, which is over a hundredfold in rate. It orders 49 of 53 clearly different pairs of molecules' rates rightly, but its differences are about as far off as the measured ones are large. Against 19 etch rates of Si, Ge and their compounds, each taken as one site's barrier, it's 27 kJ/mol (30%) off, and orders only 16 of 21 clear pairs rightly, so it doesn't predict selectivities. Its 22 activation energies are 30 kJ/mol (51%) too low on average. No molecule tested an oxidation, fluoride's attack on Si, or any bond of Si or Ge but Si–O, and nothing tested HfO₂, ZrO₂, a low-k film or any III–V compound but AlN. For Si–O bonds, ωB97M-V's barriers are 13 kJ/mol (19%) too high on average for four methylsiloxanes with H₃O⁺ and OH⁻, but 30 (30%) too low against six etch rates of silica. In our own tests, three new searches in place of the one, with an earlier and less thorough way of following them up, moved 102 barriers by 4 kJ/mol (6%) on average, 13 of them by over 10, and by at most 26. Converging and vibrating the structures again in a triple-zeta basis on every atom moved 21 smaller cases' barriers by 1.2 kJ/mol (1.4%) on average, and by at most 4. The forces leave out the grid's response. Adding it, on a finer grid, moved 34 structures' free energies by 0.3 kJ/mol on average (0.4% of a typical barrier), and by at most 3.", "separate_reactants": {"about": "The zero of every level is the cluster alone at 1 mol/L, and the etchant together with its waters at 1 mol/L, each in the continuum. That leaves out the coming together of H₃PO₄ and H₃O⁺ from a dilute bath, whose free energy is +10 kJ/mol by ωB97M-V at 1 mol/L, from three waters round each. The etchant's waters are arranged as in a further search, for forms with fewer hydrogen bonds, whose softer vibrations lower the free energy. ", "cluster": {"centre": "Si2", "centre's_charge": 2.09, "centre's_neighbours": [{"atoms": "Si2–O3", "group": "OH, which leaves", "length_ang": 1.606, "bond_order": 0.8, "charge": -0.91, "hydrogen_bonds_accepted": 0}, {"atoms": "Si2–O1", "group": "OH", "length_ang": 1.606, "bond_order": 0.8, "charge": -0.91, "hydrogen_bonds_accepted": 0, "angle_from_the_leaving_atom": 106}, {"atoms": "Si2–F4", "group": "F", "length_ang": 1.599, "bond_order": 0.64, "charge": -0.58, "hydrogen_bonds_accepted": 0, "angle_from_the_leaving_atom": 112}, {"atoms": "Si2–F5", "group": "F", "length_ang": 1.599, "bond_order": 0.64, "charge": -0.58, "hydrogen_bonds_accepted": 0, "angle_from_the_leaving_atom": 112}], "highest_filled_eV": -12.436, "lowest_empty_eV": 0.574}, "etchant_with_its_waters": {"molecules": "H₄PO₄⁺ + 4 H₂O", "highest_filled_eV": -12.009, "imaginary_modes_counted_as_real_per_cm": ["22i"]}}, "mechanism": "associative: the centre takes a new group, and the bond breaks afterwards", "lowest_path_found": [{"point": "the reactants' complex", "molecules": "SiH₂O₂F₂ + H₃PO₄ + H₃O⁺ + 3 H₂O", "free_energy_at_25_C_kJ_per_mol": {"ωB97M-V": 34.8, "PBE0-D3(BJ)": 28.0, "r²SCAN-D4": 27.6, "LC-ωPBE-D3(BJ)": 39.4, "ωB97M-V in C-PCM": 50.4}, "energy_without_thermal_terms_by_ωB97M-V_kJ_per_mol": -57.9, "centre": "Si2", "centre's_charge": 2.07, "centre's_neighbours": [{"atoms": "Si2–O5", "group": "OH, which leaves", "length_ang": 1.619, "bond_order": 0.76, "charge": -0.9, "hydrogen_bonds_accepted": 1}, {"atoms": "Si2–O1", "group": "OH", "length_ang": 1.602, "bond_order": 0.82, "charge": -0.93, "hydrogen_bonds_accepted": 0, "angle_from_the_leaving_atom": 115}, {"atoms": "Si2–F3", "group": "F", "length_ang": 1.598, "bond_order": 0.64, "charge": -0.58, "hydrogen_bonds_accepted": 0, "angle_from_the_leaving_atom": 111}, {"atoms": "Si2–F4", "group": "F", "length_ang": 1.598, "bond_order": 0.64, "charge": -0.58, "hydrogen_bonds_accepted": 0, "angle_from_the_leaving_atom": 107}], "imaginary_modes_counted_as_real_per_cm": ["5i"]}, {"point": "saddle 1", "what": "Between the two ends of its descents, Si2–O9 forms.", "unstable_mode_per_cm": "54i", "that_mode_mostly_changes": ["Si2–O9"], "free_energy_at_25_C_kJ_per_mol": {"ωB97M-V": 48.6, "PBE0-D3(BJ)": 50.4, "r²SCAN-D4": 47.8, "LC-ωPBE-D3(BJ)": 55.8, "ωB97M-V in C-PCM": 65.3}, "energy_without_thermal_terms_by_ωB97M-V_kJ_per_mol": -39.9, "centre": "Si2", "centre's_charge": 2.06, "centre's_neighbours": [{"atoms": "Si2–O5", "group": "OH, which leaves", "length_ang": 1.633, "bond_order": 0.73, "charge": -0.87, "hydrogen_bonds_accepted": 1}, {"atoms": "Si2–O1", "group": "OH", "length_ang": 1.615, "bond_order": 0.79, "charge": -0.9, "hydrogen_bonds_accepted": 0, "angle_from_the_leaving_atom": 119}, {"atoms": "Si2–F3", "group": "F", "length_ang": 1.594, "bond_order": 0.64, "charge": -0.57, "hydrogen_bonds_accepted": 0, "angle_from_the_leaving_atom": 110}, {"atoms": "Si2–F4", "group": "F", "length_ang": 1.605, "bond_order": 0.63, "charge": -0.58, "hydrogen_bonds_accepted": 0, "angle_from_the_leaving_atom": 106}, {"atoms": "Si2–O9", "group": "O(P)", "length_ang": 2.633, "bond_order": 0.1, "charge": -1.04, "hydrogen_bonds_accepted": 0, "angle_from_the_leaving_atom": 76}]}, {"point": "intermediate 1", "what": "an adduct", "molecules": "SiH₅PO₆F₂ + H₃O⁺ + 3 H₂O", "free_energy_at_25_C_kJ_per_mol": {"ωB97M-V": 29.2, "PBE0-D3(BJ)": 26.6, "r²SCAN-D4": 24.5, "LC-ωPBE-D3(BJ)": 30.3, "ωB97M-V in C-PCM": 42.8}, "energy_without_thermal_terms_by_ωB97M-V_kJ_per_mol": -67.9, "centre": "Si2", "centre's_charge": 1.98, "centre's_neighbours": [{"atoms": "Si2–O5", "group": "OH, which leaves", "length_ang": 1.677, "bond_order": 0.67, "charge": -0.85, "hydrogen_bonds_accepted": 1}, {"atoms": "Si2–O1", "group": "OH", "length_ang": 1.666, "bond_order": 0.7, "charge": -0.88, "hydrogen_bonds_accepted": 1, "angle_from_the_leaving_atom": 124}, {"atoms": "Si2–F3", "group": "F", "length_ang": 1.633, "bond_order": 0.6, "charge": -0.6, "hydrogen_bonds_accepted": 0, "angle_from_the_leaving_atom": 118}, {"atoms": "Si2–F4", "group": "F", "length_ang": 1.691, "bond_order": 0.53, "charge": -0.64, "hydrogen_bonds_accepted": 0, "angle_from_the_leaving_atom": 91}, {"atoms": "Si2–O9", "group": "O(P)", "length_ang": 1.798, "bond_order": 0.47, "charge": -0.97, "hydrogen_bonds_accepted": 0, "angle_from_the_leaving_atom": 86}]}, {"point": "saddle 2", "what": "Between the two ends of its descents, H23 moves from O12 to O5.", "unstable_mode_per_cm": "468i", "that_mode_mostly_changes": ["O5–H23", "O12–H23"], "free_energy_at_25_C_kJ_per_mol": {"ωB97M-V": 51.1, "PBE0-D3(BJ)": 44.7, "r²SCAN-D4": 40.5, "LC-ωPBE-D3(BJ)": 50.0, "ωB97M-V in C-PCM": 65.5}, "energy_without_thermal_terms_by_ωB97M-V_kJ_per_mol": -39.1, "centre": "Si2", "centre's_charge": 1.99, "centre's_neighbours": [{"atoms": "Si2–O5", "group": "OH, which leaves", "length_ang": 1.782, "bond_order": 0.5, "charge": -0.79, "hydrogen_bonds_accepted": 1}, {"atoms": "Si2–O1", "group": "OH", "length_ang": 1.667, "bond_order": 0.7, "charge": -0.88, "hydrogen_bonds_accepted": 1, "angle_from_the_leaving_atom": 91}, {"atoms": "Si2–F3", "group": "F", "length_ang": 1.631, "bond_order": 0.61, "charge": -0.59, "hydrogen_bonds_accepted": 0, "angle_from_the_leaving_atom": 89}, {"atoms": "Si2–F4", "group": "F", "length_ang": 1.691, "bond_order": 0.53, "charge": -0.63, "hydrogen_bonds_accepted": 0, "angle_from_the_leaving_atom": 176}, {"atoms": "Si2–O10", "group": "O(P)", "length_ang": 1.69, "bond_order": 0.6, "charge": -0.97, "hydrogen_bonds_accepted": 0, "angle_from_the_leaving_atom": 86}], "other_changing_bonds": [{"atoms": "O5–H23", "length_ang": 1.226, "bond_order": 0.4}, {"atoms": "O12–H23", "length_ang": 1.188, "bond_order": 0.43}]}, {"point": "intermediate 2", "what": "an adduct", "molecules": "SiH₅PO₆F₂ + H₃O⁺ + 3 H₂O", "free_energy_at_25_C_kJ_per_mol": {"ωB97M-V": 42.8, "PBE0-D3(BJ)": 40.8, "r²SCAN-D4": 39.0, "LC-ωPBE-D3(BJ)": 43.9, "ωB97M-V in C-PCM": 59.9}, "energy_without_thermal_terms_by_ωB97M-V_kJ_per_mol": -48.8, "note": "It's the same molecule as intermediate 3, but for its conformer and any protons away from the centre, with a like group named as the one that leaves. So no saddle need be crossed between them.", "centre": "Si2", "centre's_charge": 2.0, "centre's_neighbours": [{"atoms": "Si2–O5", "group": "OH₂, which leaves", "length_ang": 1.864, "bond_order": 0.42, "charge": -0.7, "hydrogen_bonds_accepted": 0}, {"atoms": "Si2–O1", "group": "OH", "length_ang": 1.64, "bond_order": 0.76, "charge": -0.91, "hydrogen_bonds_accepted": 0, "angle_from_the_leaving_atom": 86}, {"atoms": "Si2–F3", "group": "F", "length_ang": 1.689, "bond_order": 0.53, "charge": -0.6, "hydrogen_bonds_accepted": 1, "angle_from_the_leaving_atom": 176}, {"atoms": "Si2–F4", "group": "F", "length_ang": 1.622, "bond_order": 0.61, "charge": -0.59, "hydrogen_bonds_accepted": 0, "angle_from_the_leaving_atom": 86}, {"atoms": "Si2–O10", "group": "O(P)", "length_ang": 1.67, "bond_order": 0.62, "charge": -0.98, "hydrogen_bonds_accepted": 0, "angle_from_the_leaving_atom": 91}]}, {"point": "saddle 3", "what": "Between the two ends of its descents, Si2–O5 breaks.", "unstable_mode_per_cm": "146i", "that_mode_mostly_changes": ["Si2–O5"], "free_energy_at_25_C_kJ_per_mol": {"ωB97M-V": 49.2, "PBE0-D3(BJ)": 48.7, "r²SCAN-D4": 47.6, "LC-ωPBE-D3(BJ)": 54.9, "ωB97M-V in C-PCM": 60.6}, "energy_without_thermal_terms_by_ωB97M-V_kJ_per_mol": -43.0, "centre": "Si2", "centre's_charge": 2.04, "centre's_neighbours": [{"atoms": "Si2–O5", "group": "OH₂, which leaves", "length_ang": 2.332, "bond_order": 0.2, "charge": -0.74, "hydrogen_bonds_accepted": 0}, {"atoms": "Si2–O1", "group": "OH", "length_ang": 1.624, "bond_order": 0.77, "charge": -0.87, "hydrogen_bonds_accepted": 1, "angle_from_the_leaving_atom": 80}, {"atoms": "Si2–F3", "group": "F", "length_ang": 1.619, "bond_order": 0.6, "charge": -0.6, "hydrogen_bonds_accepted": 0, "angle_from_the_leaving_atom": 178}, {"atoms": "Si2–F4", "group": "F", "length_ang": 1.596, "bond_order": 0.65, "charge": -0.57, "hydrogen_bonds_accepted": 0, "angle_from_the_leaving_atom": 81}, {"atoms": "Si2–O6", "group": "O(P)", "length_ang": 1.634, "bond_order": 0.68, "charge": -0.97, "hydrogen_bonds_accepted": 0, "angle_from_the_leaving_atom": 82}]}, {"point": "the products' complex", "molecules": "SiH₃PO₅F₂ + H₃O⁺ + 4 H₂O", "free_energy_at_25_C_kJ_per_mol": {"ωB97M-V": 36.9, "PBE0-D3(BJ)": 28.0, "r²SCAN-D4": 28.5, "LC-ωPBE-D3(BJ)": 39.1, "ωB97M-V in C-PCM": 49.5}, "energy_without_thermal_terms_by_ωB97M-V_kJ_per_mol": -55.3, "centre": "Si2", "centre's_charge": 2.09, "centre's_neighbours": [{"atoms": "Si2–O5", "group": "OH₂, which leaves", "length_ang": 4.347, "bond_order": 0, "charge": -0.73, "hydrogen_bonds_accepted": 1}, {"atoms": "Si2–O1", "group": "OH", "length_ang": 1.598, "bond_order": 0.82, "charge": -0.91, "hydrogen_bonds_accepted": 1}, {"atoms": "Si2–F3", "group": "F", "length_ang": 1.589, "bond_order": 0.66, "charge": -0.57, "hydrogen_bonds_accepted": 0}, {"atoms": "Si2–F4", "group": "F", "length_ang": 1.59, "bond_order": 0.66, "charge": -0.57, "hydrogen_bonds_accepted": 0}, {"atoms": "Si2–O6", "group": "O(P)", "length_ang": 1.62, "bond_order": 0.71, "charge": -0.97, "hydrogen_bonds_accepted": 0}]}], "barrier": {"at_25_C_kJ_per_mol": {"ωB97M-V": 51.1, "PBE0-D3(BJ)": 50.4, "r²SCAN-D4": 47.8, "LC-ωPBE-D3(BJ)": 55.8, "ωB97M-V in C-PCM": 65.5}, "range_over_the_methods_kJ_per_mol": 17.7, "that_range_as_percent_of_ωB97M-V's_barrier": 35, "by_ωB97M-V_it_runs": "from the separate reactants to saddle 2", "its_parts_by_ωB97M-V_kJ_per_mol": {"energy_in_a_vacuum": 25.5, "the_continuum": -64.7, "zero_point_energy": 20.1, "thermal_enthalpy": -11.6, "minus_T_times_entropy": 81.7}, "the_same_rise_by_the_structures'_B3LYP-D4_kJ_per_mol": 35.9}, "rates": [{"celsius": 25, "barrier_by_ωB97M-V_kJ_per_mol": 51.1, "log10_of_the_rate_per_second_with_1_mol_per_L_of_etchant_with_its_parts_together": {"ωB97M-V": 3.8, "PBE0-D3(BJ)": 4.0, "r²SCAN-D4": 4.4, "LC-ωPBE-D3(BJ)": 3.0, "ωB97M-V in C-PCM": 1.3}}, {"celsius": 80, "barrier_by_ωB97M-V_kJ_per_mol": 65.3, "log10_of_the_rate_per_second_with_1_mol_per_L_of_etchant_with_its_parts_together": {"ωB97M-V": 3.2, "PBE0-D3(BJ)": 3.6, "r²SCAN-D4": 3.9, "LC-ωPBE-D3(BJ)": 2.8, "ωB97M-V in C-PCM": 1.1}}, {"celsius": 160, "barrier_by_ωB97M-V_kJ_per_mol": 85.8, "log10_of_the_rate_per_second_with_1_mol_per_L_of_etchant_with_its_parts_together": {"ωB97M-V": 2.6, "PBE0-D3(BJ)": 3.2, "r²SCAN-D4": 3.4, "LC-ωPBE-D3(BJ)": 2.5, "ωB97M-V in C-PCM": 0.9}}], "other_minima": [{"point": "intermediate 3", "what": "an adduct", "molecules": "SiH₅PO₆F₂ + H₃O⁺ + 3 H₂O", "free_energy_at_25_C_kJ_per_mol": {"ωB97M-V": 46.2, "PBE0-D3(BJ)": 43.8, "r²SCAN-D4": 44.6, "LC-ωPBE-D3(BJ)": 47.6, "ωB97M-V in C-PCM": 60.1}, "energy_without_thermal_terms_by_ωB97M-V_kJ_per_mol": -52.7, "note": "It's the same molecule as intermediate 2, but for its conformer and any protons away from the centre, with a like group named as the one that leaves. So no saddle need be crossed between them.", "centre": "Si2", "centre's_charge": 2.0, "centre's_neighbours": [{"atoms": "Si2–O5", "group": "OH, which leaves", "length_ang": 1.643, "bond_order": 0.76, "charge": -0.91, "hydrogen_bonds_accepted": 0}, {"atoms": "Si2–O1", "group": "OH₂", "length_ang": 1.874, "bond_order": 0.41, "charge": -0.71, "hydrogen_bonds_accepted": 0, "angle_from_the_leaving_atom": 85}, {"atoms": "Si2–F3", "group": "F", "length_ang": 1.624, "bond_order": 0.61, "charge": -0.59, "hydrogen_bonds_accepted": 0, "angle_from_the_leaving_atom": 126}, {"atoms": "Si2–F4", "group": "F", "length_ang": 1.669, "bond_order": 0.55, "charge": -0.63, "hydrogen_bonds_accepted": 0, "angle_from_the_leaving_atom": 95}, {"atoms": "Si2–O10", "group": "O(P)", "length_ang": 1.677, "bond_order": 0.61, "charge": -0.97, "hydrogen_bonds_accepted": 0, "angle_from_the_leaving_atom": 118}]}], "net_reaction": {"about": "That bond's reaction with the neutral reagent, between separate molecules in the continuum with no explicit water, each at 1 mol/L but for water, which is pure. Against eight measured equilibria, ωB97M-V's net reactions are 28 kJ/mol (109%) too favourable for the four in which HF replaces a borate's OH, and 6 (47%) off on average for the rest.", "smiles": "O=P(O)(O)O + O[Si](O)(F)F >> O + O=P(O)(O)O[Si](O)(F)F", "free_energy_at_25_C_kJ_per_mol": {"ωB97M-V": 21.8, "PBE0-D3(BJ)": 21.1, "r²SCAN-D4": 22.2, "LC-ωPBE-D3(BJ)": 19.9, "CCSD(T)": 19.3, "ωB97M-V in C-PCM": 22.7}, "energy_without_thermal_terms_by_ωB97M-V_kJ_per_mol": 3.2}, "other_saddles_or_held_points": {"about": "These are the structures' own B3LYP-D4 energies, with no thermal terms, above the reactants' complex. None is on the paths above.", "list": [{"between": ["intermediate 3", "intermediate 1"], "is_a_saddle": true, "energy_kJ_per_mol": 35.5, "changing_bonds_ang": ["O–H 1.23", "O–H 1.19"]}]}, "starts_in_the_search": 10136, "series": ["Si–OH, with OH or F on the centre, in which what changes is the number of F groups on the centre", "Si(OH)F₂–OH with each etchant"], "structures_ang": {"the separate cluster": ["O 0.055 1.149 -0.983", "Si -0.096 0.006 0.135", "O 0.892 -1.186 -0.295", "F 0.244 0.556 1.598", "F -1.608 -0.497 0.266", "H -0.466 1.967 -0.954", "H 0.980 -1.995 0.233"], "the reactants' complex": ["O -1.576 -0.346 2.591", "Si -2.508 -0.153 1.303", "F -3.970 -0.661 1.700", "F -2.745 1.378 0.913", "O -1.990 -0.900 -0.036", "O 0.455 1.626 0.922", "P 1.569 0.575 1.239", "O 2.365 0.273 -0.071", "O 2.616 1.263 2.198", "O 1.002 -0.613 1.939", "O -0.874 0.142 -2.179", "O 0.002 -2.573 0.280", "O 1.191 -1.331 -1.774", "O 0.015 2.503 -1.515", "H -0.593 -0.440 2.450", "H -1.419 -0.170 -1.391", "H 0.364 1.986 -0.012", "H 1.939 -0.338 -0.756", "H 3.003 2.100 1.884", "H -1.314 -1.643 0.067", "H -0.035 -0.443 -2.152", "H -0.570 1.089 -1.980", "H -0.087 -3.486 0.594", "H 0.473 -2.067 0.983", "H 0.827 -2.020 -1.160", "H 1.705 -1.785 -2.462", "H 0.780 2.803 -2.035", "H -0.627 3.234 -1.539"], "saddle 1": ["O -0.498 1.403 -2.657", "Si 0.715 1.765 -1.654", "F 1.745 0.571 -1.414", "F 1.577 2.828 -2.493", "O 0.375 2.500 -0.237", "O -1.354 -2.313 -1.362", "P -0.828 -1.427 -0.189", "O 0.616 -1.997 0.089", "O -0.847 0.040 -0.422", "O -1.767 -1.864 0.997", "O 2.117 -0.541 1.761", "O 0.376 1.341 2.139", "O -1.838 0.113 2.798", "O -0.331 -1.704 -3.666", "H -1.153 0.820 -2.228", "H 0.605 3.439 -0.134", "H -0.938 -2.100 -2.268", "H 1.187 -1.462 0.709", "H -1.826 -0.160 3.732", "H 2.400 -1.015 2.561", "H 2.933 -0.205 1.351", "H 1.079 0.610 2.042", "H 0.289 1.772 1.235", "H -0.504 0.895 2.382", "H -2.631 0.669 2.701", "H -1.846 -1.170 1.713", "H -0.215 -0.739 -3.697", "H 0.561 -2.067 -3.789"], "intermediate 1": ["O -0.780 1.091 -2.616", "Si 0.511 1.268 -1.578", "F 1.831 0.344 -1.842", "F 1.174 2.529 -2.488", "O 0.470 2.223 -0.201", "O -0.219 -2.435 -1.446", "P -0.064 -1.509 -0.227", "O 1.333 -1.882 0.345", "O -0.197 -0.035 -0.560", "O -1.179 -1.872 0.797", "O 2.166 -0.460 2.383", "O 0.324 1.409 2.202", "O -1.913 0.048 2.424", "O -1.576 -1.435 -3.301", "H -0.774 1.707 -3.364", "H 0.802 3.128 -0.309", "H -0.802 -2.071 -2.247", "H 1.659 -1.365 1.149", "H -2.126 -0.240 3.328", "H 2.175 -0.931 3.234", "H 3.073 -0.135 2.253", "H 1.054 0.721 2.316", "H 0.370 1.746 1.228", "H -0.556 0.928 2.320", "H -2.700 0.523 2.105", "H -1.477 -1.150 1.437", "H -1.354 -0.479 -3.165", "H -1.227 -1.665 -4.177"], "saddle 2": ["O 2.194 -0.811 0.899", "Si 1.844 -1.013 -0.719", "F 3.046 -1.336 -1.772", "F 1.559 -2.669 -0.534", "O 2.080 0.728 -1.021", "O -1.159 -2.749 -2.056", "P -1.115 -1.473 -1.132", "O -1.439 -1.789 0.289", "O -2.127 -0.552 -1.872", "O 0.269 -0.771 -1.283", "O -1.604 -0.150 2.172", "O 0.509 2.315 -0.106", "O 0.655 0.989 2.235", "O -1.962 1.958 -1.183", "H 1.316 0.349 1.861", "H 2.980 1.066 -0.887", "H -0.716 -3.537 -1.692", "H -1.539 -0.840 1.387", "H 2.193 -1.634 1.414", "H -1.792 -0.637 2.994", "H -2.652 2.197 -0.540", "H -0.679 0.314 2.270", "H 1.273 1.544 -0.591", "H -0.396 2.190 -0.501", "H 1.004 1.306 3.083", "H 0.455 2.018 0.839", "H -2.098 2.557 -1.937", "H -2.095 0.429 -1.617"], "intermediate 2": ["O -2.774 -0.142 0.395", "Si -1.357 -0.967 0.412", "F -1.549 -1.520 1.996", "F -1.138 -2.484 -0.120", "O -1.196 -0.472 -1.378", "O 2.074 1.215 0.186", "P 1.595 -0.084 0.749", "O 2.095 -1.330 -0.062", "O 2.117 -0.299 2.193", "O 0.039 -0.132 0.792", "O 1.064 -1.344 -2.506", "O 0.718 -1.936 3.570", "O 0.621 3.097 -0.473", "O -1.405 2.149 -1.800", "H -2.259 2.481 -1.474", "H -0.389 -0.802 -1.867", "H 0.589 -1.649 4.488", "H 1.816 -1.364 -1.025", "H 1.589 -0.966 2.778", "H 1.017 -2.207 -2.950", "H -0.190 2.747 -0.980", "H 1.472 -0.738 -3.148", "H -0.163 -1.865 3.148", "H -1.294 0.504 -1.577", "H 0.299 3.557 0.323", "H 1.233 2.276 -0.168", "H -1.370 2.401 -2.739", "H -3.254 -0.126 1.236"], "saddle 3": ["O -0.505 2.165 0.355", "Si 0.902 1.530 -0.149", "F 1.595 1.338 1.302", "F 1.983 2.489 -0.824", "O -0.146 1.887 -2.202", "O 1.003 0.009 -0.738", "P 0.280 -1.395 -0.698", "O 1.188 -2.351 0.138", "O -1.111 -1.256 -0.186", "O 0.420 -1.973 -2.131", "O -1.414 -1.021 2.358", "O 0.055 -0.222 -3.997", "O 1.030 -1.954 2.752", "O -1.490 1.461 2.844", "H 0.096 2.710 -2.654", "H -0.040 1.171 -2.872", "H 0.253 -1.323 -2.897", "H 1.141 -2.736 3.318", "H 1.151 -2.232 1.137", "H -1.471 -0.007 2.590", "H -0.514 -1.356 2.656", "H -2.387 1.797 3.003", "H 0.796 -0.175 -4.624", "H -0.740 -0.347 -4.543", "H 1.682 -1.305 3.066", "H -1.172 2.345 -0.327", "H -1.381 -1.099 1.340", "H -1.205 1.850 1.985"], "the products' complex": ["O -0.102 2.171 0.156", "Si 1.365 1.577 -0.066", "F 2.107 1.533 1.338", "F 2.269 2.501 -0.991", "O -0.546 0.407 -3.792", "O 1.407 0.098 -0.726", "P 0.589 -1.233 -1.033", "O 1.442 -2.392 -0.442", "O -0.793 -1.119 -0.476", "O 0.669 -1.442 -2.559", "O -0.939 -1.075 2.096", "O -1.893 1.221 -1.481", "O 1.447 -2.243 2.203", "O -1.049 1.385 2.714", "H -1.081 0.833 -3.081", "H 0.068 1.092 -4.101", "H 0.188 -0.699 -3.117", "H 1.468 -3.089 2.682", "H 1.491 -2.404 0.566", "H -0.979 -0.080 2.393", "H -0.034 -1.457 2.305", "H -1.948 1.668 2.947", "H -1.849 0.309 -1.120", "H -2.822 1.499 -1.433", "H 2.198 -1.730 2.545", "H -0.853 1.916 -0.473", "H -0.982 -1.085 1.078", "H -0.837 1.838 1.870"], "intermediate 3": ["O 1.437 -0.400 0.862", "Si 0.811 -2.162 0.982", "F 1.968 -2.500 -0.107", "F 0.355 -3.766 1.068", "O 1.027 -1.989 2.601", "O -0.437 -1.214 -2.135", "P -1.457 -1.345 -0.958", "O -2.353 -0.177 -0.752", "O -2.344 -2.590 -1.332", "O -0.658 -1.683 0.330", "O -1.517 1.997 0.262", "O 0.009 1.344 2.293", "O 0.152 2.987 -1.489", "O 1.393 0.559 -1.614", "H 0.958 0.263 1.436", "H 0.781 -2.763 3.130", "H 1.495 -0.006 -0.058", "H -0.961 1.769 1.075", "H -1.873 -3.432 -1.469", "H -1.861 1.112 -0.143", "H 0.679 3.737 -1.165", "H -0.894 2.421 -0.416", "H 0.497 2.088 2.685", "H -0.460 0.920 3.033", "H 1.029 1.479 -1.638", "H -0.264 3.297 -2.311", "H 0.281 -0.505 -2.027", "H 2.208 0.560 -2.141"]}, "run_times": ["search by a learned potential (OrbMol-v2) plus a model of solvation (28 atoms): 968 s on 32 vCPUs (AMD EPYC).", "convergence of saddles, with the descents to their ends, by B3LYP-D4 in C-PCM water, in PySCF, 4 runs (28 atoms): 446 to 929 s each on 16 vCPUs (AMD EPYC).", "relaxation of the lowest candidates by B3LYP-D4 in C-PCM water, in PySCF, 7 runs (28 atoms): 68 to 839 s each on 16 vCPUs (AMD EPYC, Intel Xeon).", "vibrations by B3LYP-D4 in C-PCM water, in PySCF, 8 runs (28 atoms): 627 to 1,618 s each on 32 vCPUs (AMD EPYC, Intel Xeon).", "def2-TZVPD single points in PySCF, in four functionals in SMD water, and in ωB97M-V also in C-PCM and a vacuum, 10 runs (28 atoms): 466 to 924 s each on 8 vCPUs (AMD EPYC, Intel Xeon).", "search by a learned potential (OrbMol-v2) plus a model of solvation, 3 runs (3 to 8 atoms): 10 to 161 s each on 4 vCPUs (AMD EPYC).", "relaxation of the lowest candidates by B3LYP-D4 in C-PCM water, in PySCF, 4 runs (3 to 12 atoms): 17 to 233 s each on 4 vCPUs (AMD EPYC).", "vibrations by B3LYP-D4 in C-PCM water, in PySCF, 3 runs (3 to 8 atoms): 7 to 79 s each on 4 vCPUs (AMD EPYC).", "search by a learned potential (OrbMol-v2) plus a model of solvation, 3 runs (12 to 21 atoms): 117 to 1,065 s each on 16 vCPUs (AMD EPYC, Intel Xeon).", "relaxation of the lowest candidates by B3LYP-D4 in C-PCM water, in PySCF, 2 runs (21 atoms): 169 to 338 s each on 8 vCPUs (AMD EPYC).", "vibrations by B3LYP-D4 in C-PCM water, in PySCF, 3 runs (12 to 21 atoms): 139 to 357 s each on 16 vCPUs (AMD EPYC, Intel Xeon).", "def2-TZVPD single points in PySCF, in four functionals in SMD water, and in ωB97M-V also in C-PCM and a vacuum, 6 runs (3 to 21 atoms): 18 to 501 s each on 4 vCPUs (AMD EPYC, Intel Xeon)."]}